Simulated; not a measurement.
{"film": "amorphous In–Zn oxide (In:Zn = 5:1)", "defect": "an oxygen vacancy", "series": "Oxygen vacancies in amorphous In–Zn oxide (In:Zn = 5:1), from site to site", "method": "Plane-wave PAW DFT in our DFT code, at the one k-point (¼, ¼, ¼) and at the film's own fixed lattice. r²SCAN found the structures, with the middle of a smooth cutoff at 330 eV in the searches and then at 540 eV. HSE06, DD-PBE0 and HISS are single points at those structures, at 510 eV. DD-PBE0 has 1/ε∞ = 0.244 of exact exchange, by the film's calculated ε∞, and HISS is a double range-separated hybrid. An even number of electrons was relaxed without spin, and then tested for a lower magnetic state in r²SCAN, but in the hybrids only at saddles with a narrow gap. \"HSE06, relaxed\" is no single point, but has each structure converged again in HSE06. At each charge DFT relaxed starting structures about the site, and for a full shell that stayed there a learned potential proposed more. The lowest form at the site was taken, which needn't be the lowest in the cell. Where hops were searched, it then settled, step by step, into any lower minimum that it reaches with its electrons kept, either over less than 0.2 eV or, if that minimum is no hop away, by a way no higher than its lowest hop. Values are for the settled form unless they say otherwise. A vacancy lies at that O site of the perfect film which is left over when all O are matched to those by the least movement, so it can move while trapped electrons stay on some of the same metals. An ionised one often settles at another site, and its main level then includes that move. Annealing, which wasn't done, would let an ionised one find lower sites and the glass close up further about it, and so raise its levels. A formation energy has the Fermi level at the conduction edge, counts O from ½O₂ and H from ½H₂ at rest, and has Kumagai and Oba's correction for a charge's images. A level (q/q′) is the Fermi level at which those charges tie. Levels are counted from the same method's conduction edge in the perfect cell, with its atoms at rest, so a negative one is in the gap and a positive one in the band. That edge is at Γ, from a 2×2×2 mesh. Electrons that spread over more than a quarter of the atoms are the band's, and give no value. Atoms' shares and charges, lengths and harmonic wavenumbers are r²SCAN's. A free energy adds the ideal gas and three modes for each atom that comes or goes, and no other change in the film's vibrations or edges. To see whether the glass itself had relaxed, each full shell's form was undone, with any missing O put back in the best of up to 25 holes. A form one hop away wasn't, and may include such a gain. It's the end of one of the lowest few hops, and others may end lower. In, Ga and Zn count as bonded to O within 2.65, 2.35 and 2.5 Å, and to H within 2.45, 2.2 and 2.25. A bond to O is broken or made if it passes that by 0.15 Å on both sides. Coordinates are in Å from the O, the vacant site, the H or the middle of two H.", "film's_making": "The film is modelled by 7 cubic, periodic and stoichiometric cells of 174 atoms, with no surface and no hydrogen of their own. A learned potential cooled each from a melt, at 30 K/ps from 1,900 to 700 K, at no pressure. Most compositions were cooled more slowly, but those like this one then tend to crystallise. 1 more of this film's cells was dropped for beginning to crystallise. r²SCAN relaxed the cells to zero pressure, though a cube keeps a shear stress of about 1 GPa, and aged them: it put a vacancy (neutral, and +2) or a proton at each O, or a hydride beside each metal atom, relaxed, undid that and relaxed again, and kept any form that was over 0.04 eV lower with no O–O or metal–metal bond. A wider search can still find lower ones. A sputtered or ALD film isn't made so, and its structure may differ.", "known_errors": "At 34 sites r²SCAN's search was repeated with twice the effort and another seed. Of their 60 forms, 49 kept their energy within 0.05 eV. Seven came out lower, by up to 0.4 eV (about 30% of r²SCAN's gap), and four higher, by up to 0.75. Forms in five compositions were relaxed again in cells eight times as large, in r²SCAN at the lower cutoff and with no new search. Some bare vacancies then gave their electrons to the band, and fell by 0.4 to 1.5 eV (30% of r²SCAN's gap or more), so the small cell can hold forms that a film wouldn't. They were all three neutral ones whose filled level lay within 0.3 eV of the conduction edge, three of 13 from there to 0.7, and seven of nine at +1 within 0.6, but none of 13 deeper forms. With electrons kept at the defect, 39 levels moved by 0.05 eV (root mean square; 4% of that gap), and 81 formation energies by 0.06, but 20 others, in which more than five atoms move over 0.5 Å, by 0.18 (15%). At the same structures, 16 r²SCAN levels differed in VASP by 0.04 eV, and 40 formation energies by 0.07 (root mean squares; 3 and 5% of the gap). From each method's conduction edge, 29 levels lay on average 0.57 eV higher in r²SCAN than in the RPA with G₀W₀'s edge, and 0.40 higher in HSE06 (19 and 14% of G₀W₀'s gap). DD-PBE0's and HISS's differed from the RPA's by 2 and 5% of it (root mean squares), though their gaps are 17% wider. Where the ionised vacancy barely stays at its site, how far it settles depends on the search. ", "lab_check": "We found no measured thermodynamic level or formation energy of this defect in an amorphous film, so those and their trends with composition are unchecked. In crystalline ZnO, each method makes the vacancy deep, with no stable +1 charge, as is observed. Its filled level's depth there was 32% (1.0 eV) less than its absorption peak's energy in HSE06, which misses our bar of 0.8 eV, and 9 to 11% less in DD-PBE0 and HISS. With no bar set, 53 neutral vacancies' filled levels in amorphous InGaZnO₄ were compared with the mean optical depths of states in two sorts of transistor, which were put down to vacancies only by comparison with DFT. On average HSE06's were 17 and 31% too shallow, DD-PBE0's 36 and 13% too deep, and HISS's within 15%. HSE06's gap of amorphous InGaZnO₄ is 21% under measured ones, and DD-PBE0's and HISS's are 8 to 9% over.", "cell": {"atoms": "In60 Zn12 O102", "side_Å": 13.26, "film's_density_g/cm³": 6.63}, "site": "cell 7, site 89 (In4), an O that was chosen at random, apart from its cell's others", "that_O_in_the_perfect_film": {"its_metals_(and_how_many_O_each_has)": "In at 2.08 Å (6 O), In at 2.17 Å (6 O), In at 2.28 Å (5 O), In at 2.29 Å (6 O)", "Bader_charge_e": -1.29, "electron's_potential_energy_over_the_mean_at_O_eV": -0.2, "atoms_within_3.5_Å_xyz": "O 0.00 0.00 0.00; In 1.94 0.75 0.15; In -0.65 -0.10 2.06; In -1.19 1.94 -0.18; In -0.83 -1.25 -1.73; O -2.09 0.44 -1.48; O 0.87 2.84 -0.01; O 0.29 -2.37 1.82; O 1.08 1.18 2.55; O -1.60 1.81 1.87; O -2.37 -1.21 1.57; O 2.79 -1.10 0.81; O 2.54 0.84 -1.88; In 1.77 -2.81 0.24; O 0.87 -1.35 -2.95; O -0.02 -3.28 -0.79; O -2.50 -2.25 -0.81; Zn -3.44 -0.56 -0.16"}, "cell's_gap_eV": {"r²SCAN": 0.7, "HSE06": 1.76, "DD-PBE0": 2.39, "HISS": 2.64, "HSE06, relaxed": 1.83}, "calculated_static_permittivity_in_the_correction": 15.4, "charges": [{"charge": "+2", "starting_structures": "28, of which 5 went to another place or bonding", "film's_change": {"furthest_move": "O by 1.53 Å", "move_over_0.5_Å": "21 O, 9 In and 1 Zn", "bonds_broken": "10 In–O and 3 Zn–O", "bonds_made": "13 In–O and 3 Zn–O"}, "atoms_within_3.5_Å_xyz": "In 1.68 0.64 0.24; O -1.56 0.46 -1.02; O 1.32 -0.04 -1.64; O 0.82 0.45 2.12; In -0.64 -1.39 -1.85; O 0.78 2.74 0.00; In -1.53 2.46 0.12; In -1.26 0.35 2.65; O -2.18 -1.21 1.61; O 2.63 -1.30 0.87; Zn -3.22 -0.41 -0.03; O -2.42 -2.16 -0.80; O 0.39 -2.86 1.83; O -1.08 2.40 2.20; O -0.02 -3.38 -0.90", "formation_energy_eV": {"r²SCAN": 1.15, "HSE06": 1.37, "DD-PBE0": 1.93, "HISS": 2.61, "HSE06, relaxed": 1.45}, "of_which_the_images'_correction_in_r²SCAN_eV": 0.22}, {"charge": "+1", "starting_structures": "1, of which 1 gave electrons to the conduction band", "no_form": "r²SCAN found none here, and the hybrids weren't tried."}, {"charge": "0", "starting_structures": "57, of which 50 gave electrons to the conduction band and 7 went to another place or bonding", "no_form": "r²SCAN found none here, and the hybrids weren't tried."}], "level_(+2/0)_from_the_conduction_edge_eV": "None was found: in r²SCAN no starting structure held further electrons at the defect while that stayed at its site, so there it's a shallow donor.", "note_on_the_runs": "A run of rough relaxations has up to four, with the time of all and the steps of the longest.", "run_times": ["rough r²SCAN relaxations of a search, in our DFT code, 22 runs (173 to 174 atoms): 87 to 927 s each on 8 vCPUs (AMD EPYC, Intel Xeon).", "relaxations with a learned potential, and not DFT (173 atoms): 5 s on one shared H100.", "rough r²SCAN relaxations of a search, in our DFT code, 10 runs (173 atoms): 80 to 1,130 s each on 4 vCPUs (AMD EPYC, Intel Xeon).", "r²SCAN relaxation and single point, in our DFT code, 2 runs (173 to 174 atoms): 147 to 208 s each on 8 vCPUs (AMD EPYC).", "single points in HSE06, DD-PBE0, HISS, with the search for lower states, in our DFT code, 2 runs (173 to 174 atoms): 39 to 43 s each on one H200.", "HSE06 relaxation and single point, in our DFT code, 2 runs (173 to 174 atoms): 20 to 25 s each on one H200.", "the molecule O₂ in each method, in our DFT code (2 atoms): 76 s on one H200.", "r²SCAN force constants by finite differences, in our DFT code (174 atoms): 203 s on 8 vCPUs (AMD EPYC).", "rough r²SCAN relaxations of a search, in our DFT code (174 atoms): 8 s on one H200.", "r²SCAN relaxation and single point, in our DFT code (174 atoms): 17 s on one H200.", "single points in r²SCAN, HSE06, DD-PBE0, HISS, with the search for lower states, in our DFT code (174 atoms): 135 s on one H200.", "single points in HSE06, with the search for lower states, in our DFT code (174 atoms): 39 s on one H200."]}